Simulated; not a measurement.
{"formula": "SnVO(PO4)", "space_group": "P-1", "property": "magnetic ground state among collinear orders", "method": {"name": "r²SCAN+U (U = 1 eV on V)", "program": "dft", "known_error": "On oxides and halides with a U in our tests, it told rightly whether a magnet has a net moment or is an antiferromagnet in 158 of 184, missed measured ordered moments by 0.3 μB on average, and gave an order to 10 of 11 that really have none."}, "notes": ["The moments are spins alone, and a site's is that within a sphere whose radius is about 0.4 of its atom's shortest bond.", "The values with spin–orbit coupling rest on a further run, with no atom moved and the spins started along c. All the others leave it out.", "In our tests on oxides, the gap in r²SCAN with a U missed measured ones by 0.5 eV on average, and was about as often too wide as too narrow."], "caution": "Some of these results are doubtful; see the notes after them.", "values": {"magnetic_order": "antiferromagnetic", "kind_of_order_is_decided_in_this_method": false, "net_moment_μB_per_formula_unit": 0.0, "site_moments_μB": {"V": [1.53, -1.53]}, "with_spin_orbit": {"sizes_of_spin_moments_μB": {"V": 1.53}}, "without_it_on_the_same_k_points": {"sizes_of_spin_moments_μB": {"V": 1.53}}, "list_of_orders": [{"order": "spins opposed in all of the V–V pairs at 3.08 Å, all at 4.90 Å, none at 4.92 Å and none at 5.06 Å", "energy_meV_per_magnetic_atom": -0.7}, {"order": "the ground state's order (spins opposed in all of the V–V pairs at 3.08 Å, all at 4.90 Å, all at 4.92 Å and all at 5.06 Å)", "energy_meV_per_magnetic_atom": -0.5}, {"order": "spins opposed in all of the V–V pairs at 3.08 Å, none at 4.90 Å, none at 4.92 Å and all at 5.06 Å", "energy_meV_per_magnetic_atom": -0.2}, {"order": "spins opposed in all of the V–V pairs at 3.08 Å, none at 4.90 Å, none at 4.92 Å and none at 5.06 Å", "energy_meV_per_magnetic_atom": -0.1}, {"order": "parallel spins", "energy_meV_per_magnetic_atom": 0}]}, "structure": {"cell": {"a": 5.269, "b": 6.575, "c": 6.868, "alpha": 112.88, "beta": 107.64, "gamma": 95.55}, "sites": [["Sn", "2i", 0.099, 0.2779, 0.0305], ["V", "2i", 0.3414, 0.8649, 0.741], ["P", "2i", 0.3249, 0.3074, 0.6037], ["O", "2i", 0.0695, 0.2632, 0.3957], ["O", "2i", 0.2635, 0.1661, 0.7259], ["O", "2i", 0.2774, 1.0031, 0.0377], ["O", "2i", 0.4079, 0.5639, 0.771], ["O", "2i", 0.4353, 0.7575, 0.4695]], "relaxed_in": "r²SCAN+U (U = 1 eV on V)", "starting_structure": "a calculated one from the Materials Project"}, "ground_state": {"method": "r²SCAN+U", "program": "dft", "energy_above_hull_meV_per_atom": 0}, "notes_on_the_results": {"notes": ["By their coarse meshes of k-points, the list's energies can be several meV off.", "The lowest orders that were compared lie within 1 meV per magnetic atom of each other, so in this method the crystal would order only below about 10 K, if at all, unless other pairs of spins couple more strongly.", "The magnetic order is undecided, since the lowest states are too close to rank with confidence. One of them has a net moment of 2.0 μB per formula unit, and the values are for another. Spins are opposed in all of the V–V pairs at 3.08 Å. The spins form alternating (001) layers, 2.8 to 3.0 Å apart.", "This is the lowest state found from 17 collinear starts. The list's distances and energies, per V, are from rougher runs with fewer k-points, on the structure relaxed from parallel spins. With the full k-points, and relaxed only where that promised a gain, this state lies 0.5 meV per V below parallel spins. The order that is lowest in the list has no final run to set against this one, so the pattern of the opposed spins is in doubt. The gap depends on the order: in r²SCAN+U and on the same k-points, another state, with a net moment of 2.0 μB per formula unit, has a gap that is 0.32 eV narrower. The list leaves out further states, from −0.1 up.", "The electrons with a U may settle in several states, and this is the lowest that a search found in this cell."]}}